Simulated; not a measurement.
{"formula": "In2AlN3", "space_group": "Cmc2_1", "property": "point defect", "of": {"defect": "In on Al's site"}, "method": {"name": "DD-RSH-CAM supercell at one k-point, with the atoms held where r²SCAN left them after a search in PBEsol, and corrected for its size", "program": "VASP 6.6.1, with our DFT code for the band gap and the permittivities, and pydefect 0.10.1 for the correction", "known_error": "This sort of defect wasn't checked systematically, but donors' levels deeper than 0.1 eV were 0.4 eV from measured ones on average, and anion vacancies' 0.2 eV."}, "notes": ["Charges from +2 to −2 were calculated, in a supercell of 72 atoms whose images lie 10.2 Å apart. There, at one mean-value k-point, away from Γ, VASP relaxed 15 defect structures with PBEsol, and then, with r²SCAN, the best at each charge that the defect held. A relaxation stops, often at its first step in the second functional, once it is predicted to gain under 4 meV more in the first or 8 meV in the second, and that gain is counted. One that runs out of steps may have up to 50 meV left. The size correction (after Kumagai and Oba) uses a static permittivity of 10.5 to 12.1 by axis.", "An electron that might trap itself beside it wasn't sought. Only the nearest neighbours are listed, so longer bonds may be left out.", "The remaining notes are on the crystal's structure and ground state.", "The gap in r²SCAN is typically 20 to 30% too narrow, by our tests."], "values": {"host_band_gap_eV": 2.32, "stable_charges": [0], "transition_levels": []}, "structure": {"cell": {"a": 10.206, "b": 5.874, "c": 5.442}, "sites": [["In", "8b", 0.1619, 0.1736, 0], ["Al", "4a", 0, 0.341, 0.4976], ["N", "4a", 0, 0.3681, 0.1487], ["N", "8b", 0.1512, 0.1817, 0.601]], "relaxed_in": "r²SCAN", "starting_structure": "a calculated one from the Alexandria database"}, "ground_state": {"method": "r²SCAN", "program": "our DFT code", "energy_above_hull_meV_per_atom": 12, "magnetic_order": "none"}, "notes_on_the_results": {"notes": ["VASP then ran DD-RSH-CAM on one of the defect's structures and on the perfect cell, with the atoms held. Those are the states that were stable in r²SCAN or might become so, and the hybrid hasn't tested any other charge. The valence-band top is the perfect cell's highest level, moved by r²SCAN's step from its k-point to the true top, and the gap of 2.3 eV is DD-RSH-CAM's by our DFT code. DD-RSH-CAM's share of exact exchange falls from 100% at short range to 16% at long range, which is the inverse of the crystal's electronic permittivity, and is half way between at 0.4 Å.", "The defect is neutral at every Fermi level, with no level found in the gap. No positive state was found to be stable in the gap. No negative state was found to be stable in the gap.", "Counting from the valence-band top, the study from r²SCAN's energies, in HSE06's gap of 2.1 eV, has no level in the gap.", "At a charge of 0, it has 4 N at 2.10 Å, where Al had 4 N at 1.90 Å."]}, "run_times": {"this_property": ["Our DFT code, r²SCAN DFPT permittivity and Born charges with their ground state (12 atoms, 144 k-points, 576-point k-mesh for the density and further k-points of its own for the field's response): 1.9 min on 16 vCPUs (AMD EPYC).", "Our DFT code, RPA@r²SCAN dielectric matrix at one q-point with its ground state (12 atoms, 4 k-points, 680 empty bands, 150 eV screening cutoff): 12 s on 16 vCPUs (AMD EPYC).", "Our DFT code, DD-RSH-CAM single point (12 atoms, 90 k-points): 27 s on 16 vCPUs (AMD EPYC).", "Our DFT code, DD-RSH-CAM's screened stand-in single point with band energies (12 atoms, 90 k-points, bands at 1 k-point): 76 s on 16 vCPUs (Intel Xeon).", "Our DFT code, r²SCAN single point (12 atoms, 72 k-points): 8 s on 4 vCPUs (Intel Xeon Platinum 8259CL).", "Our DFT code, HSE06 single point with band energies (12 atoms, 90 k-points, bands at 1 k-point): 50 s on 16 vCPUs (AMD EPYC).", "Our DFT code, r²SCAN single point with band energies (12 atoms, 150 k-points, bands at 4 k-points): 12 s on 4 vCPUs (AMD EPYC).", "Our DFT code, r²SCAN DFPT Γ-point phonons, permittivity and Born charges with their ground state (12 atoms, 144 k-points, 576-point k-mesh for the density and further k-points of its own for the field's response): 8.1 min on 4 vCPUs (Intel Xeon 6975P-C).", "pydefect, finite-size charge corrections, 15 runs: 2 to 3 s each on 4 vCPUs, summing to 34 s.", "Its runs, timed or not, include those on the perfect crystal, and the semilocal search for the defect's structures."]}}